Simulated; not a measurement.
{"formula": "SrAg2SnSe3S", "space_group": "P1", "property": "spontaneous polarisation and its reversal", "method": {"name": "r²SCAN+rVV10, with a search for a non-polar structure from which the Berry phase could be followed, at 0 K", "program": "The DFT code, with our own scripts for that search", "known_error": "In our tests on eight crystals a second program repeated the reference's energy within about 4 meV per atom, but those references all had sound paths to their crystals, and lay less than 200 meV per atom above them."}, "notes": ["The reference was relaxed with its symmetry held, and is given with its own axes, origin and order of sites.", "The search went on to far references, which take a large shear, or a shift of over 1.2 Å for some atom or 0.56 Å as a root mean square.", "References were sought only in the crystal's primitive cell. An antipolar order that needs a larger cell wasn't tried, and could lie far lower, even below the crystal.", "The values leave out spin–orbit coupling.", "The remaining notes are on the crystal's structure and ground state.", "r²SCAN+rVV10 puts Cu's and Ag's filled d levels too high, so such a compound's gap is typically 0.6 to 1.1 eV too narrow, and can close."], "caution": "Some of these results are doubtful; see the notes after them.", "structure": {"cell": {"a": 6.435, "b": 6.463, "c": 6.484, "alpha": 104.26, "beta": 111.33, "gamma": 113.18}, "sites": [["Ag", "1a", 0, 0, 0], ["Ag", "1a", 0.0037, 0.6145, 0.647], ["Sr", "1a", 0.5048, 0.8215, 0.3325], ["Sn", "1a", 0.4916, 0.3194, 0.8288], ["Se", "1a", 0.4995, 0.9376, 0.854], ["Se", "1a", 0.5004, 0.3449, 0.4483], ["Se", "1a", 0.9067, 0.7069, 0.2103], ["S", "1a", 0.1046, 0.2967, 0.8168]], "relaxed_in": "r²SCAN+rVV10", "starting_structure": "a calculated one from the Open Quantum Materials Database"}, "values": {"spontaneous_polarisation_μC_per_cm2": null, "switching_barrier_upper_bound_meV_per_atom": null, "polar_well_depth_upper_bound_meV_per_atom": null, "ideal_switching_field_upper_bound_MV_per_cm": null, "reference_energy_above_the_crystal_meV_per_atom": 204, "reference_structure": {"space_group": "C2/m", "cell": {"a": 7.629, "b": 10.036, "c": 6.033, "beta": 122.17}, "sites": [["Ag", "4g", 0, 0.2438, 0], ["Sr", "2c", 0, 0, 0.5], ["Sn", "2d", 0, 0.5, 0.5], ["Se", "2b", 0, 0.5, 0], ["Se", "4f", 0.25, 0.25, 0.5], ["S", "2a", 0, 0, 0]]}}, "ground_state": {"method": "r²SCAN+rVV10", "program": "dft", "energy_above_hull_meV_per_atom": 19, "magnetic_order": "none"}, "notes_on_the_results": {"notes": ["No polarisation or barrier is given. The reference is a non-polar structure halfway to the reversed crystal, but it has no gap, or one under 0.15 eV, in r²SCAN+rVV10 (whose gaps are usually too narrow). Each atom is taken straight to a nearby place of its kind in the reversed copy, so routes on which a group turns far, and most on which layers slide, aren't tried.", "With no path to it, a reference this high says little of how firmly the crystal is polar, and no depth is given for the polar well.", "A far one, in space group Immm, lies 119 meV per atom above the crystal. It gives no polarisation, since it has no gap, or one under 0.15 eV, in r²SCAN+rVV10 (whose gaps are usually too narrow)."]}, "run_times": {"this_property": ["r²SCAN+rVV10 relaxation, 8 runs (8 atoms): from 19 s (100 k-points, 9 steps) to 60 s (504 k-points, 7 steps) on 16 vCPUs (AMD EPYC), summing to 4.7 min.", "The learned potential PET-OMat, screening of polarisation-switching paths (8 atoms, 2 paths): 13 s on 4 vCPUs (AMD EPYC).", "r²SCAN+rVV10 single point, 2 runs (8 atoms): 10 s (180 k-points) and 21 s (448 k-points) on 16 vCPUs (AMD EPYC).", "Together these used 84 vCPU-minutes."]}}